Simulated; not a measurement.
{"formula": "Cs4K3NaCl8", "space_group": "R-3m", "property": "relaxed structure and formation energy", "method": {"name": "r²SCAN+rVV10", "program": "dft"}, "notes": ["A learned potential took the relaxation's first steps, and DFT finished it. No distortion of lower symmetry was looked for, except any that an order of spins or orbitals brings, so the crystal may be unstable against one.", "The hull is built from a list of measured and predicted phases of these elements, in the same method. Most of those were relaxed by a learned potential and then loosely by DFT, which in a few left the potential's cell as it was.", "A label such as Cs1 counts that element's sites, in the structure's order.", "The formation energy is relative to bcc Cs, bcc K, bcc Na and Cl₂ molecules.", "Our list of phases has no other structure of this formula, so none was compared.", "The gap of a halide in r²SCAN+rVV10 is typically 25 to 35% too narrow, by our tests."], "caution": "Some of these results are doubtful; see the notes after them.", "values": {"formation_energy_eV_per_atom": -2.248, "energy_above_hull_meV_per_atom": 49, "cohesive_energy_eV_per_atom": 3.34, "band_gap_eV": 5.39, "density_g_per_cm3": 2.9, "volume_Å3_per_atom": 34.22, "magnetic_order": "none", "dimensions_of_bonding": 3, "is_polar": false, "nearest_neighbours_Å": {"Na–Cl": 3.0, "K–Cl": 3.11, "Cs–Cl": 3.39}, "neighbours": {"Cs1": "6 Cl at 3.50 Å [CsCl₆ octahedron, angles 84 to 96°]", "Cs2": "6 Cl at 3.39 Å [CsCl₆ octahedron, angles 80 to 100°]", "K": "6 Cl (2 at 3.11 and 4 at 3.13 Å) [KCl₆ octahedron, angles 82 to 98°]", "Na": "6 Cl at 3.00 Å [NaCl₆ octahedron, angles 87 to 93°]", "Cl1": "3 K at 3.11 Å and 3 Cs at 3.39 Å", "Cl2": "1 Na at 3.00 Å, 2 K at 3.13 Å and 3 Cs (2 at 3.39 and 1 at 3.50 Å)"}, "lowest_mixture_of_other_formulas": [{"formula": "CsCl", "space_group": "Pm-3m", "share_of_atoms": 0.5, "formation_energy_eV_per_atom": -2.341, "structure_is_from": "the Materials Project"}, {"formula": "KCl", "space_group": "Fm-3m", "share_of_atoms": 0.375, "formation_energy_eV_per_atom": -2.288, "structure_is_from": "the Materials Project"}, {"formula": "NaCl", "space_group": "Fm-3m", "share_of_atoms": 0.125, "formation_energy_eV_per_atom": -2.147, "structure_is_from": "the Materials Project"}], "energy_above_that_mixture_meV_per_atom": 49}, "structure": {"cell": {"a": 9.07, "c": 23.054}, "sites": [["Cs", "3a", 0, 0, 0], ["Cs", "9e", 0.5, 0, 0], ["K", "9d", 0.5, 0, 0.5], ["Na", "3b", 0, 0, 0.5], ["Cl", "6c", 0, 0, 0.2398], ["Cl", "18h", 0.1604, 0.8396, 0.5708]], "relaxed_in": "r²SCAN+rVV10", "before_relaxation": {"source": "a calculated one from the Alexandria database", "space_group": "R-3m", "cell": {"a": 9.368, "c": 23.192}, "sites": [["Cs", "3a", 0, 0, 0], ["Cs", "9e", 0.5, 0, 0], ["K", "9d", 0.5, 0, 0.5], ["Na", "3b", 0, 0, 0.5], ["Cl", "6c", 0, 0, 0.2406], ["Cl", "18h", 0.1615, 0.8385, 0.5722]]}}, "notes_on_the_results": {"notes": ["No moments survive from a start with parallel spins.", "Whether the band gap is direct is left open, since the calculated cell is nearly 4 copies of a smaller one, whose bands it folds together."], "on_the_method": {"known_error": "On compounds with a large volume per atom in our tests, it missed measured formation enthalpies by 0.06 eV per atom and volumes by 1.7% on average. Its competing phases and elements may have used any of our builds. Put on one zero, their energies agreed within 0.13 meV per atom in nine of ten, but about one magnetic run in fifty ended in another state."}}, "run_times": {"relaxation_and_ground_state": ["The learned potential PET-MAD, first guess at the structure, which DFT may not use (16 atoms): 14 s on 4 vCPUs (AMD EPYC).", "r²SCAN+rVV10 single point, 2 runs (16 atoms): 14 s (4×4×4 k-mesh) and 16 s (16 k-points, spin-polarised) on 4 vCPUs.", "r²SCAN+rVV10 relaxation (16 atoms, 16 k-points, 5 steps): 19 s on 4 vCPUs (Intel Xeon).", "r²SCAN+rVV10 single point with band energies (16 atoms, 16 k-points, bands at 28 k-points): 18 s on 16 vCPUs (Intel Xeon).", "r²SCAN+rVV10 single point with band energies (16 atoms, 16 k-points, bands at 3 k-points): 12 s on 4 vCPUs (Intel Xeon).", "Together these used 9.8 vCPU-minutes."]}}